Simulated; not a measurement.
{"series": "Guests making the same hops into vacancies of amorphous ZrB₂, in which only the guest changes", "guest": "Y", "host": "amorphous ZrB₂", "what": "One Y atom on a site of Zr, hopping into a vacancy of that site's element beside it. A real glass needn't diffuse by vacancies, which can close up, above all when it's warm.", "method": "Plane-wave PAW DFT in our DFT code, in neutral cells at the host's own lattice, with a Gaussian smearing of 0.1 eV and no vibrational terms. r²SCAN relaxed the atoms to about 0.025 eV/Å, and ran climbing-image elastic bands to 0.06, at the one k-point (¼, ¼, ¼) and without the program's default test that a top has only one unstable direction. Its energies are single points with a search for lower electronic states, on a shifted 2×2×2 mesh, with a smooth cutoff centred on 510 eV, and are extrapolated to no smearing. PBEsol and RPBE have the same structures, scaled to the host's volume in that functional, with no relaxation or search of their own, so a very low barrier can come out negative. They start from r²SCAN's state, or for a foreign guest from V to Ni afresh, with a moment on it.", "search": "The learned potential PET-MAD-S 1.6 tried 24 random vacancies, each with up to three of its nearest like atoms. 23 stayed open at both ends of a hop with a barrier, and each took its easiest such hop. r²SCAN ran 12 of them for the host's own atom, and these are among those that it confirmed. So they aren't a fair sample of all its sites, and probably favour that atom over a guest. A guest starts from that atom's band. The potential also relaxed three bowed paths for it, and r²SCAN ran the lowest that went another way, if that was about as low. Other neighbours' hops, and the vacancy's way back round the guest, weren't tried.", "definitions": "The substitution energy is that of exchanging a host atom for the guest, with both elements as reservoirs. It and the binding count from any lower state to which the host relaxed once its atom was put back (host_settled_by_eV). A vacancy's formation energy is against its own element too. The binding is positive where the guest makes the vacancy cheaper to form. The barrier is the path's top over its start. The activation over the host's own atom is the guest's barrier, less that atom's on the same hop and less the binding. An element's reference is its crystal, relaxed in each functional: hexagonal close-packed Y (μB an atom: 0.7 in r²SCAN, though the real metal is no magnet); hexagonal close-packed Zr. A rate is (kT/h) exp(−barrier/kT), with that prefactor assumed, for a guest that is already at the start. It ignores the hop back, and so is no rate of diffusion. Neighbours lie within 0.45 Å of the sum of the two covalent radii. Charges and volumes are Bader's, and are null where the program warned of unstable basins at or beside the guest, and for Be, whose charges proved erratic. Moments are Hirshfeld's, and in a host that is otherwise no magnet a small one on the cell alone may be an artefact. atoms_near lists those within 3.6 Å of the guest, by their x, y and z from it in Å. band is at the one k-point, and gives each image's distance of the guest from its start in Å, and its energy in eV. Of the other bands, an unfinished one was usually stopped as too high, so its top is no saddle, and one to no well ends under 0.05 eV below its top. band's_warnings are the program's own codes. estimated_change_at_a_relaxed_volume_eV comes from the pressures and the bulk modulus, and isn't included in any value.", "lab_check": "This sort of host hasn't been checked. In metallic glasses, changes between guests in the main method's mean activation over the host's own atom missed those in measured activation energies of diffusion by 105% of their size.", "known_errors": "Sites differ, and one guest's barriers in one host scatter by a median 60% of their mean. A missed path leaves a barrier too high. Twice as many bowed paths from another seed moved 48 barriers by a mean of 0.000 eV (0.0% of their mean size). Going from the one k-point to the mesh moved 1309 barriers of voids and vacancies by a mean of 0.05 eV (5% of their mean size), and a 3×3×3 mesh then moved 16 voids' barriers by a mean of 0.02 eV (1% of their mean size). VASP's r²SCAN, on the same structures, differed from 23 barriers by a mean of 0.005 eV (0.5% of their mean size). The test of a top's order left 13 voids' barriers unchanged, 12 of them in metallic glasses. Three more, in trial cells of nitrides, gave no comparison, as the repeat found a lower start. No larger cell was tried.", "the_host": {"cells": "3 periodic cells with no surface, chosen from four or five for a low energy and no strong Bragg peak, though so small a cell can be partly ordered or demixed. Learned potentials quenched them from the melt (NEP89, under 1 GPa, at about 9 and 40 K/ps). The learned PET-MAD-S 1.6 annealed each briefly and kept whichever of 600 or more local disturbances, swaps of unlike atoms among them, lowered it, and r²SCAN relaxed it to about zero stress. Such a glass can still settle further, and a deposited film can be more porous, less pure or crystalline.", "atoms_in_a_cell": {"B": 80, "Zr": 40}, "in_r²SCAN_without_spin": {"density_g_cm3": 5.58, "one_cell's_rough_bulk_modulus_GPa": 190, "states_at_the_Fermi_level_per_eV_and_atom": 0.25, "mean_Bader_charges_e": {"B": -0.79, "Zr": 1.57}}}, "over_the_hops": {"on_Zr_sites": {"substitution_energy_eV": {"count": 4, "mean": {"r²SCAN": 0.78, "PBEsol": 0.76, "RPBE": 0.79}, "r²SCAN's_range": [0.07, 1.3], "r²SCAN's_standard_error": 0.31, "methods'_agreement_beyond_0.05_eV": {"on_each_member's_sign": {"agree": 4, "disagree": 0}, "on_each_pair's_order": {"agree": 5, "disagree": 0, "too_close_to_tell": 1}}}, "binding_to_the_vacancy_eV": {"count": 3, "mean": {"r²SCAN": 0.16, "PBEsol": 0.13, "RPBE": 0.15}, "r²SCAN's_range": [0.12, 0.19], "r²SCAN's_standard_error": 0.02, "methods'_agreement_beyond_0.05_eV": {"on_each_member's_sign": {"agree": 3, "disagree": 0}, "on_each_pair's_order": {"agree": 0, "disagree": 0, "too_close_to_tell": 3}}}, "barrier_eV": {"count": 3, "mean": {"r²SCAN": 0.92, "PBEsol": 1.05, "RPBE": 0.95}, "r²SCAN's_range": [0.78, 1.13], "r²SCAN's_standard_error": 0.11, "methods'_agreement_beyond_0.05_eV": {"on_each_member's_sign": {"agree": 3, "disagree": 0}, "on_each_pair's_order": {"agree": 2, "disagree": 0, "too_close_to_tell": 1}}}, "activation_over_the_host's_own_atom_eV": {"count": 3, "mean": {"r²SCAN": -0.68, "PBEsol": -0.7, "RPBE": -0.67}, "r²SCAN's_range": [-0.92, -0.43], "r²SCAN's_standard_error": 0.14, "methods'_agreement_beyond_0.05_eV": {"on_each_member's_sign": {"agree": 3, "disagree": 0}, "on_each_pair's_order": {"agree": 3, "disagree": 0}}}}}, "hops": [{"hop": 1, "cell": 1, "between_sites_of": "Zr", "barrier_eV": {"r²SCAN": 0.85, "PBEsol": 0.91, "RPBE": 0.87}, "end_over_start_eV": {"r²SCAN": -0.35, "PBEsol": -0.34, "RPBE": -0.32}, "substitution_energy_eV": {"r²SCAN": 0.07, "PBEsol": 0.1, "RPBE": 0.14}, "binding_to_the_vacancy_eV": {"r²SCAN": 0.19, "PBEsol": 0.15, "RPBE": 0.18}, "activation_over_the_host's_own_atom_eV": {"r²SCAN": -0.43, "PBEsol": -0.44, "RPBE": -0.42}, "barrier_of_the_host's_own_atom_eV": {"r²SCAN": 1.09, "PBEsol": 1.2, "RPBE": 1.11}, "vacancy's_formation_energy_with_no_guest_eV": {"r²SCAN": 4.15, "PBEsol": 4.43, "RPBE": 3.87}, "log10_of_the_hop's_rate_per_s": {"100 °C": {"r²SCAN": 1.4, "PBEsol": 0.7, "RPBE": 1.1, "spread": 0.7}, "400 °C": {"r²SCAN": 6.8, "PBEsol": 6.4, "RPBE": 6.6, "spread": 0.4}}, "in_r²SCAN": {"with_no_vacancy": {"distance_from_the_site_Å": 0.2, "neighbours": {"B": {"count": 12, "shortest_Å": 2.54, "mean_Å": 2.8}, "Zr": {"count": 8, "shortest_Å": 3.1, "mean_Å": 3.42}}, "charge_e": 1.61, "volume_Å³": 14.0, "moment_μB": 0.0}, "at_the_start": {"neighbours": {"B": {"count": 12, "shortest_Å": 2.55, "mean_Å": 2.81}, "Zr": {"count": 7, "shortest_Å": 3.17, "mean_Å": 3.44}}, "charge_e": 1.64, "volume_Å³": 14.5, "moment_μB": 0.0, "atoms_near": "B 1.30 1.26 1.80; B -0.27 -1.92 -1.78; B -0.97 -0.44 -2.44; B -1.98 -1.22 -1.34; B 1.40 -2.04 -1.16; B -1.62 2.18 -0.33; B 2.46 -0.68 -1.03; B 2.02 0.80 -1.84; B 0.72 0.08 2.87; B -0.16 -1.34 2.66; B 0.21 -3.00 -0.33; B -1.58 -0.43 2.71; Zr 2.35 -1.32 1.68; B -1.94 2.18 1.31; Zr 0.31 3.17 0.54; Zr -3.25 0.38 -0.02; Zr -1.86 -2.60 1.10; Zr 3.13 1.47 0.19"}, "at_the_top": {"neighbours": {"B": {"count": 12, "shortest_Å": 2.32, "mean_Å": 2.87}, "Zr": {"count": 6, "shortest_Å": 2.94, "mean_Å": 3.46}}, "charge_e": 1.66, "volume_Å³": 15.1, "moment_μB": 0.0, "atoms_near": "B -0.99 -1.59 -1.37; B 2.27 -0.38 -0.77; B -1.84 1.29 1.04; B -1.35 2.47 -0.10; B -2.59 1.16 -0.37; Zr 0.14 2.24 1.90; B 2.60 1.21 -0.81; B -0.25 -2.93 -0.60; B 2.49 -1.79 0.13; B -2.00 -2.33 -0.18; B 1.15 0.17 2.91; B 0.33 3.10 -0.30; B -1.00 -0.84 -2.88; Zr 1.29 -1.94 -2.24; B 2.25 0.40 -2.29; B 2.02 2.52 0.15; Zr 3.09 0.37 1.38; B 1.42 -3.12 -0.02; Zr -3.25 -0.70 1.18; B -2.11 1.18 2.64"}, "moving_most_across_the_top": "the guest", "at_the_end": {"neighbours": {"B": {"count": 13, "shortest_Å": 2.52, "mean_Å": 2.69}, "Zr": {"count": 7, "shortest_Å": 3.17, "mean_Å": 3.45}}, "charge_e": 1.64, "volume_Å³": 13.5, "moment_μB": 0.0}, "jump_Å": 2.93, "neighbours_left_behind": 13, "other_atoms_that_moved_over_1_Å": [], "band": [[0.0, 0.0], [0.3, 0.23], [0.8, 0.65], [1.6, 0.88], [2.1, 0.66], [2.7, -0.21], [2.9, -0.41]], "moved_with_spin": false, "rise_in_the_cell's_pressure_from_start_to_top_GPa": 0.38, "estimated_change_at_a_relaxed_volume_eV": {"barrier": 0.0}}}, {"hop": 2, "cell": 1, "between_sites_of": "Zr", "barrier_eV": {"r²SCAN": 1.13, "PBEsol": 1.35, "RPBE": 1.15}, "end_over_start_eV": {"r²SCAN": -0.56, "PBEsol": -0.45, "RPBE": -0.46}, "substitution_energy_eV": {"r²SCAN": 0.44, "PBEsol": 0.46, "RPBE": 0.49}, "binding_to_the_vacancy_eV": {"r²SCAN": 0.12, "PBEsol": 0.1, "RPBE": 0.12}, "activation_over_the_host's_own_atom_eV": {"r²SCAN": -0.69, "PBEsol": -0.7, "RPBE": -0.68}, "barrier_of_the_host's_own_atom_eV": {"r²SCAN": 1.7, "PBEsol": 1.94, "RPBE": 1.72}, "vacancy's_formation_energy_with_no_guest_eV": {"r²SCAN": 3.8, "PBEsol": 4.2, "RPBE": 3.57}, "log10_of_the_hop's_rate_per_s": {"100 °C": {"r²SCAN": -2.3, "PBEsol": -5.3, "RPBE": -2.7, "spread": 3.0}, "400 °C": {"r²SCAN": 4.7, "PBEsol": 3.1, "RPBE": 4.5, "spread": 1.6}}, "in_r²SCAN": {"with_no_vacancy": {"distance_from_the_site_Å": 0.1, "neighbours": {"B": {"count": 11, "shortest_Å": 2.61, "mean_Å": 2.75}, "Zr": {"count": 8, "shortest_Å": 3.08, "mean_Å": 3.37}}, "charge_e": 1.56, "volume_Å³": 13.9, "moment_μB": 0.0}, "at_the_start": {"neighbours": {"B": {"count": 11, "shortest_Å": 2.58, "mean_Å": 2.74}, "Zr": {"count": 7, "shortest_Å": 3.1, "mean_Å": 3.39}}, "charge_e": 1.6, "volume_Å³": 14.2, "moment_μB": 0.0, "atoms_near": "B 0.58 -1.79 1.77; B 1.52 1.84 1.15; B 0.41 -2.61 0.29; B -1.61 -0.04 -2.13; B -2.57 -0.52 -0.61; B -2.48 0.61 0.86; B 0.16 -0.47 2.67; B -1.60 0.20 2.22; B 0.92 1.09 2.42; B -0.65 1.56 -2.26; Zr 1.77 2.22 -1.23; B 2.30 -2.08 -0.50; Zr -2.05 -2.13 1.28; Zr -1.03 2.80 1.25; Zr -1.19 -2.54 -1.69; Zr 0.84 -0.28 -3.19; B -0.51 3.08 -1.31; B -0.56 1.06 3.28; B 1.86 -2.14 -2.11"}, "at_the_top": {"neighbours": {"B": {"count": 9, "shortest_Å": 2.34, "mean_Å": 2.73}, "Zr": {"count": 7, "shortest_Å": 3.06, "mean_Å": 3.58}}, "charge_e": 1.64, "volume_Å³": 15.7, "moment_μB": 0.0, "atoms_near": "B -0.97 -1.52 1.49; B 0.07 2.38 0.87; B 1.28 -1.91 -1.08; B -0.44 1.43 2.09; B -1.15 -0.09 2.33; B -1.22 -2.34 0.01; Zr 0.37 2.59 -1.58; B 2.67 -1.53 -0.30; B 0.57 -1.73 -2.52; B 1.69 2.59 0.48; Zr 2.28 0.08 -2.18; B -0.15 -3.02 -1.39; B 1.25 2.27 2.20; Zr 1.04 -3.19 0.84; B -2.94 0.59 1.82; B 2.78 2.09 -0.72; Zr -0.61 0.10 -3.50"}, "moving_most_across_the_top": "the guest", "at_the_end": {"neighbours": {"B": {"count": 11, "shortest_Å": 2.52, "mean_Å": 2.7}, "Zr": {"count": 8, "shortest_Å": 3.35, "mean_Å": 3.55}}, "charge_e": 1.7, "volume_Å³": 14.3, "moment_μB": 0.0}, "jump_Å": 3.12, "neighbours_left_behind": 11, "other_atoms_that_moved_over_1_Å": [], "band": [[0.0, 0.0], [0.0, 0.02], [0.3, 0.23], [0.9, 0.9], [1.5], [2.1, 0.87], [2.7, -0.14], [3.1, -0.54]], "moved_with_spin": false, "rise_in_the_cell's_pressure_from_start_to_top_GPa": 0.63, "estimated_change_at_a_relaxed_volume_eV": {"barrier": -0.02}}}, {"hop": 3, "cell": 2, "between_sites_of": "Zr", "barrier_eV": {"r²SCAN": 0.78, "PBEsol": 0.9, "RPBE": 0.82}, "end_over_start_eV": {"r²SCAN": -2.7, "PBEsol": -2.63, "RPBE": -2.45}, "substitution_energy_eV": {"r²SCAN": 1.29, "PBEsol": 1.28, "RPBE": 1.29}, "binding_to_the_vacancy_eV": {"r²SCAN": 0.16, "PBEsol": 0.13, "RPBE": 0.16}, "activation_over_the_host's_own_atom_eV": {"r²SCAN": -0.92, "PBEsol": -0.95, "RPBE": -0.91}, "barrier_of_the_host's_own_atom_eV": {"r²SCAN": 1.54, "PBEsol": 1.71, "RPBE": 1.58}, "vacancy's_formation_energy_with_no_guest_eV": {"r²SCAN": 5.12, "PBEsol": 5.4, "RPBE": 4.78}, "log10_of_the_hop's_rate_per_s": {"100 °C": {"r²SCAN": 2.4, "PBEsol": 0.8, "RPBE": 1.8, "spread": 1.6}, "400 °C": {"r²SCAN": 7.3, "PBEsol": 6.4, "RPBE": 7.0, "spread": 0.9}}, "in_r²SCAN": {"with_no_vacancy": {"distance_from_the_site_Å": 0.1, "neighbours": {"B": {"count": 10, "shortest_Å": 2.46, "mean_Å": 2.58}, "Zr": {"count": 6, "shortest_Å": 2.97, "mean_Å": 3.25}}, "charge_e": 1.52, "volume_Å³": 13.0, "moment_μB": 0.0}, "at_the_start": {"neighbours": {"B": {"count": 10, "shortest_Å": 2.48, "mean_Å": 2.59}, "Zr": {"count": 5, "shortest_Å": 3.07, "mean_Å": 3.25}}, "charge_e": 1.56, "volume_Å³": 13.5, "moment_μB": 0.0, "atoms_near": "B 1.99 -0.50 -1.41; B 1.21 0.92 -1.98; B 1.22 0.18 2.22; B -2.30 -0.91 0.64; B 0.32 1.57 1.99; B -1.05 -2.07 1.12; B -0.12 -2.58 -0.34; B -0.07 2.08 -1.73; B -0.87 2.54 -0.31; B -1.17 2.06 1.34; Zr -1.21 -0.21 2.81; Zr -2.69 0.89 -1.18; Zr 2.85 1.08 0.53; Zr -0.04 -1.73 -2.70"}, "at_the_top": {"neighbours": {"B": {"count": 8, "shortest_Å": 2.29, "mean_Å": 2.64}, "Zr": {"count": 8, "shortest_Å": 2.99, "mean_Å": 3.64}}, "charge_e": 1.62, "volume_Å³": 14.7, "moment_μB": 0.0, "atoms_near": "B -0.95 -1.98 -0.65; B 1.37 0.24 -1.88; B 0.58 1.01 2.08; B -1.80 -1.43 0.85; B 0.55 1.68 -2.12; B -0.30 2.32 1.66; B -2.90 -0.19 0.34; Zr 2.24 1.97 0.24; Zr -1.87 0.51 2.43; B 2.93 -0.12 -1.11; Zr -0.74 -1.00 -2.95; B 2.20 0.47 2.31; B 0.44 -3.05 -1.02; B -1.43 -1.90 2.46; B -1.80 2.80 1.05; B -0.69 2.85 -1.98"}, "moving_most_across_the_top": "the guest", "at_the_end": {"neighbours": {"B": {"count": 13, "shortest_Å": 2.5, "mean_Å": 2.75}, "Zr": {"count": 9, "shortest_Å": 3.38, "mean_Å": 3.65}}, "charge_e": 1.75, "volume_Å³": 13.5, "moment_μB": 0.0}, "jump_Å": 2.96, "neighbours_left_behind": 8, "other_atoms_that_moved_over_1_Å": [], "band": [[0.0, 0.0], [0.4, 0.35], [1.0, 0.83], [1.6, 0.43], [2.1, -0.83], [2.6, -2.2], [3.0, -2.68]], "moved_with_spin": false, "rise_in_the_cell's_pressure_from_start_to_top_GPa": 0.16, "estimated_change_at_a_relaxed_volume_eV": {"barrier": 0.0}}}, {"hop": 4, "cell": 3, "between_sites_of": "Zr", "no_barrier": "From both sites the guest relaxed to within 1 Å of one place, so it makes no hop between them.", "no_binding": "The guest's places with and without the vacancy are 3.0 Å apart, so the difference between two sites would count as binding.", "doubts": ["At the start, the guest lies over 1 Å from its place in the hop of the host's own atom."], "substitution_energy_eV": {"r²SCAN": 1.3, "PBEsol": 1.22, "RPBE": 1.26}, "barrier_of_the_host's_own_atom_eV": {"r²SCAN": 0.85, "PBEsol": 0.74, "RPBE": 0.92}, "vacancy's_formation_energy_with_no_guest_eV": {"r²SCAN": 3.72, "PBEsol": 4.1, "RPBE": 3.45}, "in_r²SCAN": {"with_no_vacancy": {"distance_from_the_site_Å": 0.1, "neighbours": {"B": {"count": 9, "shortest_Å": 2.42, "mean_Å": 2.57}, "Zr": {"count": 8, "shortest_Å": 3.11, "mean_Å": 3.38}}, "charge_e": 1.54, "volume_Å³": 13.4, "moment_μB": 0.0}, "at_the_start": {"neighbours": {"B": {"count": 12, "shortest_Å": 2.62, "mean_Å": 2.89}, "Zr": {"count": 7, "shortest_Å": 3.38, "mean_Å": 3.59}}, "charge_e": 1.79, "volume_Å³": 15.4, "moment_μB": 0.0, "atoms_near": "B -2.23 1.37 -0.08; B 1.49 1.85 -1.21; B -2.57 -0.12 0.94; B 1.45 2.36 0.54; B -0.78 -2.49 1.10; B 2.73 -0.93 -0.29; B -2.26 -1.81 0.55; B 1.09 1.81 2.07; B 0.34 1.56 -2.51; B 1.79 -2.04 -1.21; B 2.91 0.76 -0.88; B -2.07 1.32 -1.95; B 0.66 -2.10 -2.43; Zr 1.83 -2.54 1.28; Zr 1.97 -0.08 -2.90; Zr -0.56 3.25 -1.22; Zr -1.01 -0.50 -3.38"}}}], "run_times": ["r²SCAN relaxations and elastic bands in our DFT code, for a hop into a vacancy, 4 runs (119 atoms): 21 to 36 s each on one H200.", "searches for lower electronic states, and single points in r²SCAN, PBEsol and RPBE, in our DFT code, 5 runs (119 to 120 atoms): 20 to 60 s each on one H200.", "a search for paths on the learned potential PET-MAD-S 1.6, 4 runs (119 atoms): 440 to 881 s each on 4 vCPUs (AMD EPYC, Intel Xeon).", "r²SCAN relaxations and elastic bands in our DFT code, for a hop into a vacancy, 4 runs (119 atoms): 21 to 26 s each on one H100.", "searches for lower electronic states, and single points in r²SCAN, PBEsol and RPBE, in our DFT code, 10 runs (119 to 120 atoms): 22 to 73 s each on one H100.", "r²SCAN relaxations in our DFT code, of a guest on the host's site, 4 runs (120 atoms): 74 to 160 s each on 8 vCPUs (AMD EPYC 9755, Intel Xeon 6975P-C, Intel Xeon Platinum 8488C).", "r²SCAN relaxation of an element's crystal in our DFT code, 2 runs (2 atoms): 12 to 22 s each on 8 vCPUs (AMD EPYC).", "PBEsol relaxation of an element's crystal in our DFT code, 2 runs (2 atoms): 8 to 14 s each on 8 vCPUs (AMD EPYC).", "RPBE relaxation of an element's crystal in our DFT code, 2 runs (2 atoms): 9 to 13 s each on 8 vCPUs (AMD EPYC)."]}